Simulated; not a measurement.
{"formula": "LaCrB4", "space_group": "Pbam", "property": "relaxed structure and formation energy", "method": {"name": "r²SCAN", "program": "dft", "known_error": "On magnetic metals in our tests, it missed measured formation enthalpies by 0.08 eV per atom and volumes by 2% on average. Its competing phases and elements may have used any of our builds. Put on one zero, their energies agreed within 0.13 meV per atom in nine of ten, but about one magnetic run in fifty ended in another state."}, "notes": ["A learned potential took the relaxation's first steps, and DFT finished it. No distortion of lower symmetry was looked for, except any that an order of spins or orbitals brings, so the crystal may be unstable against one.", "The hull is built from a list of measured and predicted phases of these elements, in the same method. Most of those were relaxed by a learned potential and then loosely by DFT, which in a few left the potential's cell as it was.", "In our tests the cohesive energies of 22 transition metals missed by 0.4 eV per atom on average, and a compound carries its elements' errors in proportion.", "A label such as B1 counts that element's sites, in the structure's order.", "Our list of phases has no other structure of this formula, so none was compared.", "r²SCAN puts the magnetic metals Cr, Fe and Co too low in energy beside many of their compounds, so one that has been made can seem unstable, most of all where that element is among its competing phases. In our tests, the formation energies of CoSb, Co₂P, Zr₂Co, HfCo₂, FeGe, FeSi and Cr₃Si lay about 0.1 to 0.2 eV per atom above measured ones, but those of Pt's alloys with Cr or Fe (CrPt₃, FePt, FePt₃ and Fe₃Pt) lay about as far below.", "r²SCAN can give a metal moments that are too large, or that the real one lacks, and can choose the wrong order."], "caution": "Some of these results are doubtful; see the notes after them.", "values": {"formation_energy_eV_per_atom": -0.492, "energy_above_hull_meV_per_atom": 39, "cohesive_energy_eV_per_atom": 5.86, "band_gap_eV": 0.0, "states_at_fermi_level_per_eV_per_atom": 0.05, "unenhanced_sommerfeld_coefficient_mJ_per_K2_per_mol_of_atoms": 0.12, "density_g_per_cm3": 5.89, "volume_Å3_per_atom": 11.01, "magnetic_order": "antiferromagnetic", "kind_of_order_is_decided_in_this_method": true, "net_moment_μB_per_formula_unit": 0.0, "dimensions_of_bonding": 3, "is_polar": false, "nearest_neighbours_Å": {"B–B": 1.72, "Cr–B": 2.35, "La–B": 2.76}, "neighbours": {"La": "14 B at 2.76 to 2.86 Å, 4 Cr (2 at 3.16 and 2 at 3.19 Å) and 5 La (2 at 3.62, 2 at 3.85 and 1 at 3.90 Å)", "Cr": "10 B (6 at 2.35 and 4 at 2.37 Å), 1 Cr at 2.46 Å and 4 La (2 at 3.16 and 2 at 3.19 Å)", "B1": "3 B (1 at 1.76, 1 at 1.82 and 1 at 2.02 Å), 2 Cr at 2.37 Å and 4 La (2 at 2.79 and 2 at 2.86 Å)", "B2": "3 B (1 at 1.72 and 2 at 1.76 Å), 4 Cr at 2.35 Å and 2 La at 2.76 Å", "B3": "3 B (1 at 1.76, 1 at 1.82 and 1 at 1.95 Å), 2 Cr at 2.37 Å and 4 La (2 at 2.82 and 2 at 2.85 Å)", "B4": "3 B (2 at 1.82 and 1 at 2.02 Å), 2 Cr at 2.35 Å and 4 La (2 at 2.82 and 2 at 2.85 Å)"}, "lowest_mixture_of_other_formulas": [{"formula": "LaB4", "space_group": "P4/mbm", "share_of_atoms": 0.625, "formation_energy_eV_per_atom": -0.623, "structure_is_from": "the Materials Project"}, {"formula": "CrB", "space_group": "I4_1/amd", "share_of_atoms": 0.333, "formation_energy_eV_per_atom": -0.424, "structure_is_from": "the Materials Project"}, {"formula": "La", "share_of_atoms": 0.042}], "energy_above_that_mixture_meV_per_atom": 39}, "structure": {"cell": {"a": 6.135, "b": 11.88, "c": 3.624}, "sites": [["La", "4g", 0.121, 0.152, 0], ["Cr", "4g", 0.1234, 0.4184, 0], ["B", "4h", 0.0238, 0.6854, 0.5], ["B", "4h", 0.1102, 0.5445, 0.5], ["B", "4h", 0.1458, 0.9669, 0.5], ["B", "4h", 0.2274, 0.8196, 0.5]], "relaxed_in": "r²SCAN", "before_relaxation": {"source": "a guess, made by putting other elements into another crystal's structure, and relaxing or resizing it with learned potentials", "space_group": "Pbam", "cell": {"a": 6.118, "b": 11.837, "c": 3.602}, "sites": [["La", "4g", 0.1214, 0.1517, 0], ["Cr", "4g", 0.118, 0.4216, 0], ["B", "4h", 0.0233, 0.6852, 0.5], ["B", "4h", 0.1101, 0.5444, 0.5], ["B", "4h", 0.1467, 0.9667, 0.5], ["B", "4h", 0.2295, 0.821, 0.5]]}}, "notes_on_the_results": {"notes": ["The states at the Fermi level are averaged over about 0.1 eV. Its bands overlap so little that this average may be what gives it most of them, so they and the Sommerfeld coefficient are only rough.", "The formation energy is relative to double hcp La, antiferromagnetic bcc Cr and α-rhombohedral B.", "The relaxed crystal is itself among the listed phases, one built by analogy with a form of NdCrB₄.", "It has no gap, as the valence and conduction bands overlap, by at least 0.12 eV."]}, "run_times": {"relaxation_and_ground_state": ["The learned potential PET-OMat, first guess at the structure, which DFT may not use (24 atoms): 10 s on 4 vCPUs (AMD EPYC).", "r²SCAN single point, 2 runs (24 atoms, 32 k-points, spin-polarised): 18 to 20 s each on 4 vCPUs (AMD EPYC).", "r²SCAN single point, 26 runs: from 7 s (24 atoms, 180 k-points, light settings) to 39 s (24 atoms, 180 k-points, spin-polarised, light settings) on 16 vCPUs (AMD EPYC), summing to 9.8 min.", "r²SCAN relaxation, 7 runs (spin-polarised): from 27 s (48 atoms, 36 k-points, 6 steps) to 46 s (24 atoms, 150 k-points, 8 steps) on 16 vCPUs (AMD EPYC), summing to 4.0 min.", "r²SCAN single point with band energies, 3 runs (24 atoms, 324 k-points, spin-polarised): from 43 s (bands at 20 k-points) to 83 s (bands at 182 k-points) on 16 vCPUs (AMD EPYC), summing to 2.9 min.", "Together these used 4.5 vCPU-hours."]}}